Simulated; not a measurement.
{"series": "Mo (in place of Al) paired with another guest in Al", "what_changes": "the other guest", "about": "These values are gathered from the members' own records, and the series may have further members that aren't given here. A pair of members is compared in the methods that have both. The methods disagree on it if two put it in opposite orders, each by more than any stated margin, and it's otherwise too close to tell if one is within that margin. Signs are counted likewise. A percentage is null where the mean size is within the margin. Agreement between methods doesn't show that they're right.", "quantities": [{"quantity": "the greatest binding energy among the forms calculated, positive where the two attract, in eV", "methods_and_checks": ["Plane-wave PAW DFT in VASP 6.6.1, at 0 K and with no zero-point energy, in one periodic supercell of the ideal crystal. The learned potential PET-MAD proposed starts, and r²SCAN relaxed them. PBEsol and RPBE are single points on those structures, scaled to each one's own volume, and might themselves prefer others. r²SCAN is corrected to a denser k-mesh, on which the other two ran self-consistently. All three share r²SCAN's correction for elastic images. Against five measured pairs of substitutional metals in Cu and Ag, r²SCAN's mean error is 0.03 eV (29%), and it missed our mark on their differences, so close members may be out of order. It binds six measured pairs with interstitial guests in Nb and Ta 8 to 80% too weakly, which met our mark for two interstitials, and missed it for an interstitial with a substitutional guest. Compounds haven't been checked. In three tests in Al and Cu, a larger cell moved r²SCAN's values by 0.001 to 0.08 eV (2 to 60%)."], "members": [{"member": "H (between the sites)", "note": "r²SCAN's are 1.75 Å apart. Its own record lists doubts.", "r²SCAN": 0.218, "PBEsol": 0.264, "RPBE": 0.204}, {"member": "N (between the sites)", "note": "r²SCAN's are 4.29 Å apart. Its own record lists doubts.", "r²SCAN": 0.112, "PBEsol": 0.106, "RPBE": 0.097}, {"member": "O (between the sites)", "note": "r²SCAN's are 4.31 Å apart. Its own record lists doubts.", "r²SCAN": 0.051, "PBEsol": 0.047, "RPBE": 0.042}], "agreement": {"margin": 0.02, "all methods": {"on_each_member's_sign": {"agree": 3, "disagree": 0}, "on_each_pair's_order": {"agree": 3, "disagree": 0}}, "PBEsol against r²SCAN": {"on_each_member's_sign": {"agree": 3, "disagree": 0}, "on_each_pair's_order": {"agree": 3, "disagree": 0}, "mean_difference": 0.012, "mean_absolute_difference_as_percent_of_the_mean_size": 14.7, "mean_absolute_difference_in_changes_between_members_as_percent_of_their_mean_size": 31.1}, "RPBE against r²SCAN": {"on_each_member's_sign": {"agree": 3, "disagree": 0}, "on_each_pair's_order": {"agree": 3, "disagree": 0}, "mean_difference": -0.0127, "mean_absolute_difference_as_percent_of_the_mean_size": 10.0, "mean_absolute_difference_in_changes_between_members_as_percent_of_their_mean_size": 3.6}}}, {"quantity": "the binding energy of the closest form calculated (r²SCAN's lowest of any within 0.15 Å of the least distance), positive where the two attract, in eV", "methods_and_checks": ["Plane-wave PAW DFT in VASP 6.6.1, at 0 K and with no zero-point energy, in one periodic supercell of the ideal crystal. The learned potential PET-MAD proposed starts, and r²SCAN relaxed them. PBEsol and RPBE are single points on those structures, scaled to each one's own volume, and might themselves prefer others. r²SCAN is corrected to a denser k-mesh, on which the other two ran self-consistently. All three share r²SCAN's correction for elastic images. Against five measured pairs of substitutional metals in Cu and Ag, r²SCAN's mean error is 0.03 eV (29%), and it missed our mark on their differences, so close members may be out of order. It binds six measured pairs with interstitial guests in Nb and Ta 8 to 80% too weakly, which met our mark for two interstitials, and missed it for an interstitial with a substitutional guest. Compounds haven't been checked. In three tests in Al and Cu, a larger cell moved r²SCAN's values by 0.001 to 0.08 eV (2 to 60%)."], "members": [{"member": "H (between the sites)", "note": "r²SCAN's are 1.75 Å apart. Its own record lists doubts.", "r²SCAN": 0.218, "PBEsol": 0.264, "RPBE": 0.204}, {"member": "N (between the sites)", "note": "r²SCAN's are 2.12 Å apart. Its own record lists doubts.", "r²SCAN": -0.834, "PBEsol": -0.73, "RPBE": -0.738}, {"member": "O (between the sites)", "note": "r²SCAN's are 2.19 Å apart. Its own record lists doubts.", "r²SCAN": -0.706, "PBEsol": -0.67, "RPBE": -0.657}], "agreement": {"margin": 0.02, "all methods": {"on_each_member's_sign": {"agree": 3, "disagree": 0}, "on_each_pair's_order": {"agree": 3, "disagree": 0}}, "PBEsol against r²SCAN": {"on_each_member's_sign": {"agree": 3, "disagree": 0}, "on_each_pair's_order": {"agree": 3, "disagree": 0}, "mean_difference": 0.062, "mean_absolute_difference_as_percent_of_the_mean_size": 10.6, "mean_absolute_difference_in_changes_between_members_as_percent_of_their_mean_size": 6.5}, "RPBE against r²SCAN": {"on_each_member's_sign": {"agree": 3, "disagree": 0}, "on_each_pair's_order": {"agree": 3, "disagree": 0}, "mean_difference": 0.0437, "mean_absolute_difference_as_percent_of_the_mean_size": 9.0, "mean_absolute_difference_in_changes_between_members_as_percent_of_their_mean_size": 10.5}}}]}